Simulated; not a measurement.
{"fragment": "AlH2(iPr-amd)", "formula": "AlC8H19N2", "abbreviations": {"iPr-amd": "N,N'-diisopropylacetamidinate, C8H17N2"}, "face": "θ-CuAl₂(001)", "about": "Part of a network of reactions for the thermal atomic layer deposition of CuAl2 on itself. The slab was cut from the crystal at rev-vdW-DF2's lattice (a = 6.044, c = 4.870 Å), and is 7.1 Å thick, with its lowest 55% of atoms held and Al outermost. In rev-vdW-DF2 it had the lowest surface energy of 29 endings of 9 low-index faces that aren't polar, each in its smallest cell, at chemical potentials midway between those of the film's equilibria with its two neighbouring solids. In rev-vdW-DF2's tests of this slab with Cl, CO and an adatom, a finer k-mesh than the energies' moved an energy of adsorption by up to 0.07 eV (5.8%), a wider cell (where the site was the same) by 0.02 eV (1.8%), and more held layers by 0.10 eV (8.0%), where the percentages are of those energies' mean size. The film is taken to be this form of the crystal, though it may grow in another, or be amorphous.", "method": "Plane-wave PAW DFT. rev-vdW-DF2 made the structures and vibrations, from starts that learned potentials proposed, and r²SCAN+rVV10, optB88-vdW and RPBE are single points on those structures. optB88-vdW is close kin to rev-vdW-DF2, so their agreement shows little, and RPBE has no dispersion, so it binds large fragments too weakly. A star marks what is adsorbed. Each fragment is alone in its cell on a clean face, where a film that grows is crowded and rough. Energies are electronic, with no zero-point energy unless they say so. The slab is Al80Cu30, with its lowest 60 atoms held, in a cell of 1.83 nm² by 25 Å, with a dipole correction. Its k-mesh is 2×2 shifted for structures and 3×3 for energies, which are extrapolated from a Gaussian smearing of 0.2 eV. Each energy had a search for lower electronic states. rev-vdW-DF2's also tested for a magnet, and the other methods have spin only where it found one. Free molecules and solids were relaxed in rev-vdW-DF2 too, in cells and meshes of their own, and each method has one cutoff for them and the slab. Atoms count as bonded within 1.22 times the sum of their covalent radii plus 0.1 Å, and hollows of different stacking aren't told apart. Wavenumbers are with the slab held still, so by the reduced mass the stretch of a bond to one of its atoms is too low, by up to about half where that atom is much the lighter.", "search": "The learned potential PET-MAD relaxed 112 starts, which were made by docking it at random sites. It then tried 96 changes to the lowest. Another learned potential relaxed 144 more starts. DFT relaxed 4 of the proposed structures.", "known_errors": ["Against 9 binding energies of H, O and small molecules on Ru, Rh and Ir, derived from measurements, the mean absolute error was 0.33 eV (29% of the mean size) in rev-vdW-DF2, 0.49 (43%) in r²SCAN+rVV10, 0.33 (29%) in optB88-vdW and 0.29 (25%) in RPBE. In rev-vdW-DF2, all of them were too strong. RPBE's error is mostly that of NH₃ and two alkanes, which it binds too weakly or not at all. In rev-vdW-DF2, 7 differences between them of over 0.2 eV (0.61 on average) were 25% off, and 100% had the right sign. So rev-vdW-DF2 missed our pass mark (0.2 eV and 25%, with differences under 50% off and 85% right in sign). Trends between faces are barely tested. No measured case had a halogen, a precursor or a large ligand, or was on Mo or a compound.", "In all 26 whole reactions that were checked against tabulated enthalpies (of metal halides, carbonyls and RuO₄), all four methods put the way from the gaseous precursor to the film too far uphill, by a mean 1.6 to 1.9 eV a molecule (47% to 57% of the mean size). Their spread doesn't show this error, and how it's shared among the steps is unknown.", "A random 75 early fragments were searched again, about three times as hard and from another seed. In rev-vdW-DF2 that found a state over 0.1 eV lower (3% of a mean formation energy) in 6 of them, by at most 0.8 eV. The larger ones among them had had about 50 to 65 starts on PET-MAD, where later ones have 112."], "first_starts_that_became_something_else_on_PET-MAD": {"AlH(iPr-amd)* + H*": 11, "Al(iPr-amd)* + 2 H*": 1}, "adsorption_energy_eV": {"reaction": "AlH2(iPr-amd)(g) → AlH2(iPr-amd)*", "rev-vdW-DF2": -1.86, "r²SCAN+rVV10": -2.21, "optB88-vdW": -1.9, "RPBE": 0.1, "range": "2.31 eV, 152% of their mean size (0.35 eV without RPBE)", "signs": "differ, but only by RPBE's"}, "formation_energy_eV": {"reaction": "Al(solid) + 8 CH4(g) + 2 NH3(g) → AlH2(iPr-amd)* + 9.5 H2(g)", "rev-vdW-DF2": 4.36, "r²SCAN+rVV10": 4.96, "optB88-vdW": 4.04, "RPBE": 8.04, "range": "4.00 eV, 75% of their mean size (0.92 eV without RPBE)", "signs": "agree"}, "desorption": {"about": "Whole, by detailed balance with an ideal gas, assuming that every collision sticks with no barrier, on 15 sites a nm². It may react sooner. The adsorbate's atoms vibrate harmonically on a rigid slab, with imaginary modes and those under 50 cm⁻¹ raised to that, which understates the entropy of what is loosely bound.", "°C": [200, 300, 400], "rev-vdW-DF2_zero_point_change_on_adsorbing_eV": 0.01, "free_energy_of_adsorption_at_10_Pa_eV": {"rev-vdW-DF2": [-0.19, 0.17, 0.52], "r²SCAN+rVV10": [-0.54, -0.19, 0.16], "optB88-vdW": [-0.23, 0.13, 0.48]}, "log10_rate_constant_per_s": {"rev-vdW-DF2": [1.8, 5.2, 7.6], "r²SCAN+rVV10": [-2.0, 2.1, 4.9], "optB88-vdW": [1.4, 4.9, 7.3], "range": [3.8, 3.1, 2.7]}, "unbound_at_this_structure_or_too_weakly_bound_for_a_rate_in": ["RPBE"]}, "in_rev-vdW-DF2": {"bonded": "Al to 4 Al and 1 Cu; C to 1 Al; N to 1 Al (×2); H to 1 Al (×2)", "bonds_to_the_slab_Å": {"Al1–Cu(s)": [2.5], "Al1–Al(s)": [2.75, 2.77, 2.78, 2.82], "C6–Al(s)": [2.23], "N7–Al(s)": [1.97], "N18–Al(s)": [1.93], "H29–Al(s)": [1.81], "H30–Al(s)": [1.82]}, "own_bonds_Å": {"Al1–C6": 2.53, "C2–C6": 1.52, "Al1–N7": 1.99, "C6–N7": 1.5, "N7–C8": 1.5, "C8–C10": 1.53, "C8–C14": 1.53, "Al1–N18": 2.01, "C6–N18": 1.54, "N18–C19": 1.5, "C19–C21": 1.53, "C19–C25": 1.53, "Al1–H29": 1.75, "Al1–H30": 1.75}, "bader_charge_e": -1.86, "bader_charges_e": {"Al1": 2.19, "C2": 0.01, "C6": -0.05, "N7": -1.49, "C8": 0.32, "C10": 0.01, "C14": 0.02, "N18": -1.49, "C19": 0.33, "C21": 0.01, "C25": 0.02}, "work_function_eV": {"clean": 4.06, "with_it": 3.41}, "d_band_centre_of_the_bonded_atoms_when_clean_eV": -3.83, "largest_move_of_a_slab_atom_Å": 0.54, "wavenumbers_cm-1": "61 77 83 102 116 121 152 184 190 208 231 239 244 259 266 288 293 312 328 355 360 394 409 416 444 488 549 585 623 681 727 742 764 829 848 892 895 921 921 932 957 975 1025 1067 1071 1101 1105 1115 1127 1135 1148 1157 1237 1299 1303 1305 1316 1344 1345 1349 1356 1367 1368 1414 1419 1422 1428 1430 1440 1442 1446 1447 1460 2875 2915 2920 2926 2929 2932 2942 2977 2982 2989 2993 2995 3000 3004 3009 3015 3026", "poses_and_their_eV_above_it_on_the_structures_mesh": [["Al to 4 Al and 1 Cu; C to 1 Al; N to 1 Al (×2); H to 1 Al (×2)", 0.0], ["Al to 4 Al and 1 Cu; C to 1 Al; N to 1 Al (×2); H to 1 Al (×2)", 0.08], ["Al to 4 Al and 1 Cu; N to 1 Al; H to 1 Al (×2)", 0.26]], "structure_Å": "Al1 0.00 0.00 1.59; C2 2.26 -2.94 2.79; H3 1.92 -3.97 2.65; H4 3.34 -2.93 2.54; H5 2.17 -2.69 3.86; C6 1.52 -2.00 1.84; N7 1.89 -0.55 1.90; C8 2.56 0.09 3.08; H9 2.64 1.15 2.76; C10 3.99 -0.38 3.37; H11 4.51 0.39 3.95; H12 4.55 -0.54 2.44; H13 4.02 -1.31 3.95; C14 1.70 0.09 4.35; H15 2.18 0.71 5.13; H16 1.57 -0.92 4.77; H17 0.70 0.52 4.17; N18 -0.01 -1.97 2.01; C19 -0.60 -2.56 3.25; H20 0.15 -2.46 4.05; C21 -0.94 -4.04 3.11; H22 -1.77 -4.18 2.40; H23 -1.26 -4.46 4.08; H24 -0.09 -4.64 2.75; C25 -1.84 -1.79 3.71; H26 -2.62 -1.79 2.93; H27 -2.26 -2.28 4.60; H28 -1.62 -0.75 3.96; H29 -1.70 0.33 1.81; H30 0.26 1.71 1.84; Cu(s) -0.06 0.01 -0.90; Al(s) 2.40 0.12 0.13; Al(s) -0.49 -2.30 0.17; Al(s) -0.04 2.38 0.17; Al(s) -2.39 0.06 0.16; Al(s) 2.29 -2.87 -0.06"}, "run_times": ["a search for a fragment's poses with the learned potential PET-MAD (140 atoms): 1,226 s on 16 vCPUs (AMD EPYC).", "relaxations with a learned potential, and not DFT (140 atoms): 46 s on one shared H100.", "rev-vdW-DF2 relaxation of a slab, 5 runs (110 to 140 atoms): 31 to 789 s each on 16 vCPUs (AMD EPYC, Intel Xeon).", "rev-vdW-DF2 single point on a slab, with a search for lower electronic states, 3 runs (110 to 140 atoms): 31 to 241 s each on 16 vCPUs (AMD EPYC).", "r²SCAN+rVV10 single point on a slab, with a search for lower electronic states, 2 runs (110 to 140 atoms): 165 to 195 s each on 16 vCPUs (AMD EPYC).", "optB88-vdW single point on a slab, with a search for lower electronic states, 2 runs (110 to 140 atoms): 66 to 901 s each on 16 vCPUs (AMD EPYC, Intel Xeon).", "RPBE single point on a slab, with a search for lower electronic states, 2 runs (110 to 140 atoms): 41 to 158 s each on 16 vCPUs (AMD EPYC, Intel Xeon).", "rev-vdW-DF2 force constants of an adsorbate by finite differences in the DFT code, 5 runs (140 atoms): 741 to 2,828 s each on 16 vCPUs (AMD EPYC, Intel Xeon)."]}